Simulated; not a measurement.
{"film": "amorphous Ga₂O₃", "defect": "an oxygen vacancy", "method": "Plane-wave PAW DFT in VASP 6.6.1, with the potentials In_d, Ga_d_GW, Zn, O and H, at 450 eV, in a periodic amorphous cell of about 72 metal atoms, made self-consistent at the one k-point (¼, ¼, ¼). Each run begins with a rough one in PBEsol, which in a charged cell gives a BRMIX warning, as it starts from neutral atoms. Every run is a single point at a structure that r²SCAN relaxed in our DFT code, in a cell that a learned potential had quenched. A defect's structure is a minimum from a search about one site. It needn't be the lowest there, nor its charge the stable one. The cell has one defect for about 100 O, and a uniform background cancels any charge. Its O are matched to the perfect film's by the least movement, which also names any vacant site, and a distance from the defect is from the nearest of that site and its H. r²SCAN and LAK are meta-GGAs, and HSE06 is a screened hybrid. A hyperfine coupling, as ESR or ENDOR sees it, is between the cell's one unpaired electron and a nucleus, with the atoms at rest, scalar relativity and no spin–orbit coupling. It has an isotropic (Fermi contact) part and a dipolar one, and its principal values include both. The core's polarisation is included for O, and left out for the metals. The nuclear g-factors are 5.586 for ¹H, −0.758 for ¹⁷O, 1.231 for ¹¹⁵In, 1.344 for ⁶⁹Ga and 0.350 for ⁶⁷Zn, from PySCF's table. An atom's spin is that within its own sphere, so the atoms' spins add up to less than one, and H's small sphere holds only about 37% of a neutral H atom's. The spread is the share of the atoms over which the spin lies, by the participation ratio of their spins' sizes. The pattern's standard deviation is that in field of all the ESR lines together, resolved splittings included, from the couplings of all the cell's In, Ga and H, taken as those isotopes, over all directions, at a g of 2 and in a much greater field. It isn't one line's width, and where one nucleus gives most of it, ESR may see separate lines. In, Ga and Zn count as bonded to O within 2.65, 2.35 and 2.5 Å, and to H within 2.45, 2.2 and 2.25, and H to O within 1.3.", "film's_making": "The film is modelled by 8 cubic, periodic and stoichiometric cells of 180 atoms, with no surface and no hydrogen of their own. A learned potential cooled each from a melt, at 10 K/ps from 1,900 to 700 K, at no pressure. r²SCAN relaxed the cells to zero pressure, though a cube keeps a shear stress of about 1 GPa, and aged them: it put a vacancy (neutral, and +2) or a proton at each O, or a hydride beside each metal atom, relaxed, undid that and relaxed again, and kept any form that was over 0.04 eV lower with no O–O or metal–metal bond. A wider search can still find lower ones. A sputtered or ALD film isn't made so, and its structure may differ.", "known_errors": "Such a form is almost never the stable one, and many sites have none. Of about 2,100, 99% lay over the mean of the two neighbouring charges in HSE06, and a neutral H atom by 1.7 to 3.2 eV. In eight small radicals in r²SCAN, each element's largest principal values were on average within 3% of those of PySCF with all electrons. In another, whose spin lies in a p orbital of O, r²SCAN's isotropic part there was 50% too large, and HSE06's 4%. At a Zn with spin in its d shell, the core's term that is left out can exceed the isotropic coupling. In six defects' cells in r²SCAN, four k-points moved the largest isotropic coupling by at most 3%, though in three the gap closed, so a larger cell, which wasn't tried, might not hold the electron so. LAK's and HSE06's values are at r²SCAN's structure, and would differ at their own. No second code has repeated a film.", "lab_check": "Against the largest principal values at ten nuclei, of interstitial Zn in ZnSe, H in CaF₂, muonium in MgO and the radicals ZnH, GaO and InO, HSE06's median miss was 5%, with eight within 30%, which passes our bars of 15% and three quarters. r²SCAN's was 5%, and LAK's 6%. But the only Ga and In among them, in GaO and InO, were 46 and 68% too small in HSE06, 30 and 44% in r²SCAN, and 10 and 12% in LAK. We found no measured coupling of a vacancy, or in a film.", "series": "Hyperfine couplings: oxygen vacancies in amorphous Ga₂O₃", "cell": {"name": "cell 1, site 107", "atoms_with_no_defect": "Ga72 O108", "side_Å": 12.95, "film's_density_g/cm³": 5.26}, "charge": "+1", "metals_about_the_vacant_site_in_the_perfect_film": "Ga2", "atoms_within_4_Å_of_the_defect_or_described_below,_by_their_numbers_in_this_cell,_xyz_in_Å": "the vacant site: 0.00 0.00 0.00; Ga 44: -0.28 -1.12 -1.20; Ga 9: -1.18 1.16 0.94; O 142: -0.79 -2.24 0.26; O 155: 1.44 0.23 2.08; O 157: 0.02 -0.03 -2.77; O 103: 2.78 -0.43 -0.89; Ga 41: 2.82 -0.39 0.92; O 174: 0.90 -2.25 -2.10; O 100: -1.93 -1.69 -1.95; O 84: -2.56 1.96 -0.12; O 78: -0.67 2.99 1.32; O 99: -1.69 0.99 2.73; O 96: 2.02 2.46 -1.43; Ga 15: -1.82 -2.34 1.90; Ga 59: 1.24 -1.34 3.05; O 76: -0.52 -1.74 3.08; O 83: 2.28 -2.22 1.79; O 106: 3.24 1.64 0.97; Ga 38: -2.41 -2.86 -0.64; Ga 2: 1.94 2.00 2.68; Ga 43: 3.14 1.07 -2.00; Ga 68: 2.72 -1.82 -2.20; Ga 3: -2.56 3.68 0.74", "about_this_form": ["A wider search in r²SCAN has since found a lower form at this site and charge."], "electrons": "one more than O²⁻, OH⁻, H⁻ and H₂ need", "spin's_spread": {"r²SCAN": 0.025, "LAK": 0.027, "HSE06": 0.023}, "atom_with_the_most_spin_in_its_sphere": {"r²SCAN": "Ga 9", "LAK": "Ga 9", "HSE06": "Ga 9"}, "nuclei,_which_are_any_H_and_the_atoms_with_the_most_spin_or_contact_density": [{"nucleus": "⁶⁹Ga of atom 9", "neighbours": "O at 1.87, 1.92 and 1.94 Å; nearest metal Ga at 2.88 Å", "from_the_defect_Å": 1.91, "in_the_perfect_film": "O at 1.77, 1.87, 1.90 and 2.00 Å; nearest metal Ga at 2.91 Å", "moved_from_there_Å": 0.17, "spin_in_s,_p_and_d": {"r²SCAN": "0.152 0.120 0.001", "LAK": "0.152 0.114 -0.001", "HSE06": "0.156 0.122 0.004"}, "isotropic_coupling_MHz": {"r²SCAN": 2947, "LAK": 3013, "HSE06": 2995}, "principal_values_MHz": {"r²SCAN": [2874, 2875, 3093], "LAK": [2936, 2939, 3165], "HSE06": [2919, 2920, 3146]}}, {"nucleus": "¹⁷O of atom 142", "neighbours_(and_how_many_O_each_metal_has)": "Ga at 1.91 Å (4 O), Ga at 1.94 Å (5 O), Ga at 1.96 Å (4 O)", "from_the_defect_Å": 2.39, "in_the_perfect_film": "Ga at 1.86 Å (4 O), Ga at 1.89 Å (4 O), Ga at 2.05 Å (6 O), Ga at 2.13 Å (5 O)", "moved_from_there_Å": 0.77, "spin_in_s,_p_and_d": {"r²SCAN": "0.004 0.067 0.000", "LAK": "0.004 0.073 0.000", "HSE06": "0.004 0.062 0.000"}, "isotropic_coupling_MHz": {"r²SCAN": -33.0, "LAK": -36.6, "HSE06": -31.1}, "principal_values_MHz": {"r²SCAN": [-19.6, -19.8, -59.7], "LAK": [-23.1, -23.2, -63.5], "HSE06": [-18.2, -18.6, -56.4]}}, {"nucleus": "¹⁷O of atom 84", "neighbours_(and_how_many_O_each_metal_has)": "Ga at 1.85 Å (4 O), Ga at 1.92 Å (3 O), Ga at 1.92 Å (5 O)", "from_the_defect_Å": 3.23, "in_the_perfect_film": "Ga at 1.83 Å (4 O), Ga at 1.90 Å (4 O), Ga at 1.92 Å (5 O)", "moved_from_there_Å": 0.19, "spin_in_s,_p_and_d": {"r²SCAN": "0.007 0.057 0.000", "LAK": "0.008 0.062 0.000", "HSE06": "0.008 0.055 0.000"}, "isotropic_coupling_MHz": {"r²SCAN": -66.3, "LAK": -68.5, "HSE06": -64.5}, "principal_values_MHz": {"r²SCAN": [-54.4, -54.9, -89.6], "LAK": [-56.8, -56.9, -91.8], "HSE06": [-52.9, -53.4, -87.3]}}, {"nucleus": "⁶⁹Ga of atom 44", "neighbours": "O at 1.87, 1.90, 1.91 and 1.94 Å; nearest metal Ga at 2.69 Å", "from_the_defect_Å": 1.67, "in_the_perfect_film": "O at 1.80, 1.84, 1.86 and 1.94 Å; nearest metal Ga at 2.98 Å", "moved_from_there_Å": 1.61, "spin_in_s,_p_and_d": {"r²SCAN": "0.008 0.018 0.010", "LAK": "0.006 0.015 0.010", "HSE06": "0.007 0.019 0.010"}, "isotropic_coupling_MHz": {"r²SCAN": 138, "LAK": 112, "HSE06": 127}, "principal_values_MHz": {"r²SCAN": [121, 124, 168], "LAK": [95, 97, 144], "HSE06": [111, 113, 158]}}, {"nucleus": "⁶⁹Ga of atom 3", "neighbours": "O at 1.85, 1.88, 1.92, 1.92 and 2.09 Å; nearest metal Ga at 2.88 Å", "from_the_defect_Å": 4.54, "in_the_perfect_film": "O at 1.87, 1.88, 1.92, 1.95 and 2.09 Å; nearest metal Ga at 2.91 Å", "moved_from_there_Å": 0.13, "spin_in_s,_p_and_d": {"r²SCAN": "0.001 0.000 0.001", "LAK": "0.001 0.000 0.001", "HSE06": "0.001 0.000 0.001"}, "isotropic_coupling_MHz": {"r²SCAN": 21.8, "LAK": 18.8, "HSE06": 18.3}, "principal_values_MHz": {"r²SCAN": [20.6, 20.9, 24.0], "LAK": [17.5, 17.7, 21.3], "HSE06": [17.2, 17.5, 20.3]}}, {"nucleus": "⁶⁹Ga of atom 15", "neighbours": "O at 1.86, 1.89, 1.89, 1.94 and 2.03 Å; nearest metal Ga at 2.66 Å", "from_the_defect_Å": 3.52, "in_the_perfect_film": "O at 1.83, 1.83, 1.87, 1.91 and 2.13 Å; nearest metal Ga at 2.77 Å", "moved_from_there_Å": 0.25, "spin_in_s,_p_and_d": {"r²SCAN": "-0.001 -0.001 0.000", "LAK": "-0.001 -0.001 0.000", "HSE06": "-0.001 -0.001 0.000"}, "isotropic_coupling_MHz": {"r²SCAN": -11.3, "LAK": -13.0, "HSE06": -10.1}, "principal_values_MHz": {"r²SCAN": [-11.0, -11.2, -11.6], "LAK": [-12.5, -12.8, -13.6], "HSE06": [-9.9, -10.1, -10.3]}}], "ESR_pattern's_standard_deviation_mT": {"whole": {"r²SCAN": 117.9, "LAK": 120.5, "HSE06": 119.8}, "without_the_nucleus_that_adds_most": {"r²SCAN": 5.7, "LAK": 4.7, "HSE06": 5.3}}, "run_times": ["r²SCAN single point with spin, and hyperfine couplings, in VASP (179 atoms): 1,158 s on 16 vCPUs (Intel Xeon).", "LAK single point with spin, and hyperfine couplings, in VASP (179 atoms): 1,744 s on 16 vCPUs (AMD EPYC).", "HSE06 single point with spin, and hyperfine couplings, in VASP (179 atoms): 4,660 s on 32 vCPUs (Intel Xeon)."]}